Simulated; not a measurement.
{"formula": "TlScSeS", "space_group": "R3m", "property": "band gap", "method": {"name": "HSE06, without phonons or spin–orbit coupling, but for the values that name the coupling", "program": "dft", "known_error": "In our tests on 150 semiconductors to which it gave 1 to 4 eV, HSE06 missed the measured gap by 0.3 eV on average, and was up to about 1 eV too narrow in ionic ones."}, "notes": ["The change that spin–orbit coupling makes to the gap is from HSE06 made self-consistent with it.", "In our tests on 16 gaps under 4 eV, HSE06 with the coupling was 0.2 eV narrower than measured on average, and it can be 1 eV narrower in an ionic crystal.", "Coordinates of k are in the reciprocal axes of the conventional cell."], "structure": {"cell": {"a": 3.833, "c": 22.948}, "sites": [["Tl", "3a", 0, 0, 0], ["Sc", "3a", 0, 0, 0.1646], ["Se", "3a", 0, 0, 0.5665], ["S", "3a", 0, 0, 0.7721]], "relaxed_in": "r²SCAN+rVV10", "starting_structure": "a calculated one from the Alexandria database"}, "values": {"band_gap_eV": 1.1, "gap_type": "indirect", "valence_top_at": "zone-boundary point k = (0, 0, 1.5)", "conduction_bottom_at": "zone-boundary point k = (0, 0.5, 1)", "least_direct_gap_eV": 2.47, "least_direct_gap_at": "zone-boundary point k = (0, 0, 1.5)", "band_gap_with_spin_orbit_eV": 0.99, "least_direct_gap_with_spin_orbit_eV": 2.43}, "ground_state": {"method": "r²SCAN+rVV10", "program": "dft", "energy_above_hull_meV_per_atom": 20, "band_gap_eV": 0.73, "band_gap_with_spin_orbit_eV": 0.63, "magnetic_order": "none"}, "run_times": {"this_property": ["HSE06 single point with band energies, 2 runs (4 atoms, bands at 2 k-points): 5 s (49 k-points) and 9 s (196 k-points) on 16 vCPUs (AMD EPYC).", "HSE06+SOC single point with band energies (4 atoms, 49 k-points, bands at 2 k-points): 31 s on 16 vCPUs (Intel Xeon).", "Together these used 12 vCPU-minutes."]}}